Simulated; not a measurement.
{"formula": "MgHgSn2As4", "space_group": "I-4", "property": "point defect", "of": {"defect": "Li on Hg's site"}, "method": {"name": "r²SCAN+rVV10 supercell at one k-point, searched from several starting structures in PBEsol, corrected for its size, and set against HSE06's band edges", "program": "VASP 6.6.1, with our DFT code for the band edges and the permittivity, and pydefect 0.10.1 for the correction", "known_error": "Twenty-four acceptors' levels were 0.26 eV from measured ones on average, and mostly too deep; formation energies were 0.5 eV off for Schottky and Frenkel pairs, nearly all in halides, and a like calculation of neutral oxygen vacancies was 0.8 eV off."}, "notes": ["Charges from +1 to −1 were calculated, in a supercell of 48 atoms whose images lie 11.3 Å apart. There, at one mean-value k-point, away from Γ, VASP relaxed eight defect structures with PBEsol, and then, with r²SCAN+rVV10, the best at each charge that the defect held. A relaxation stops, often at its first step in the second functional, once it is predicted to gain under 4 meV more in the first or 8 meV in the second, and that gain is counted. One that runs out of steps may have up to 50 meV left. The size correction (after Kumagai and Oba) uses a static permittivity of 15.8 to 17.1 by axis, from our DFT code's perturbation theory with r²SCAN. That functional gives this crystal a direct gap of only 0.19 eV, so the permittivity is a rough one, from a coarse k-mesh that avoids the points of high symmetry.", "Only the nearest neighbours are listed, so longer bonds may be left out.", "The remaining notes are on the crystal's structure and ground state.", "The ground state's two gaps alone don't show whether spin–orbit coupling has inverted the bands."], "caution": "The crystal's structure or ground state is in some doubt; see the notes after the results.", "structure": {"cell": {"a": 6.095, "c": 11.921}, "sites": [["Mg", "2a", 0, 0, 0], ["Hg", "2c", 0, 0.5, 0.25], ["Sn", "2b", 0, 0, 0.5], ["Sn", "2d", 0, 0.5, 0.75], ["As", "8g", 0.2467, 0.2518, 0.8766]], "relaxed_in": "r²SCAN+rVV10", "starting_structure": "a calculated one from the Open Quantum Materials Database"}, "values": {"host_band_gap_eV": 0.46, "stable_charges": [0, -1], "transition_levels": [{"charges": "0/-1", "above_valence_band_eV": 0.01, "below_conduction_band_eV": 0.44, "kind": "shallow acceptor"}], "formation_energy_with_fermi_level_at_valence_band_top_eV": {"0": 0.74, "-1": 0.75}, "formation_energy_with_fermi_level_in_mid_gap_eV": 0.52, "growth_for_these_energies": {"favours_the_defect": "most", "chemical_potentials_from_elements_at_0_K_eV": {"Li": -1.24, "Hg": 0.0}, "in_equilibrium_with": ["the phases into which the crystal would decompose, in its place", "elemental Hg", "solid MgSnAs₂ from the Materials Project", "solid SnAs (structure by analogy)", "solid LiMgAs from the Materials Project"]}}, "ground_state": {"method": "r²SCAN+rVV10", "program": "our DFT code", "energy_above_hull_meV_per_atom": 13, "magnetic_order": "none"}, "notes_on_the_results": {"notes": ["Aligned by the mean electrostatic potential, HSE06's valence-band top lies 0.15 eV below r²SCAN+rVV10's, and its conduction-band bottom 0.15 eV above r²SCAN+rVV10's, whose gap is 0.16 eV with the supercell's settings. These values leave out spin–orbit coupling, which narrows the ground state's gap by 0.09 eV. Unless it is said below, a deep level stays put while those edges move, so its depth changes by that edge's shift.", "The level (0/−1) is shallow: no deeper state of its hole was found by a search that began in PBEsol, and a hydrogen-like model with a calculated band mass of 0.29 free-electron masses binds it by roughly 0.014 eV.", "At a charge of −1, it has 4 As at 2.52 Å, where Hg had 4 As at 2.65 Å.", "These energies put the crystal 13 meV per atom above its competing phases of other formulas, which is within the functional's error, so it is taken as level with them, which narrows the chemical potentials' range or fixes them.", "The remaining notes are on the crystal's structure and ground state.", "In r²SCAN+rVV10, a gap as narrow as this crystal's is often half the real one, or less."]}, "run_times": {"this_property": ["Our DFT code, r²SCAN single point, 2 runs (8 atoms): 10 s (4×4×4 k-mesh) and 21 s (200 k-points) on 4 vCPUs (Intel Xeon Platinum 8259CL).", "Our DFT code, r²SCAN single point with band energies, 3 runs (8 atoms, 5×5×5 k-mesh): from 15 s (bands at 3 k-points) to 30 s (bands at 97 k-points) on 4 vCPUs (Intel Xeon), summing to 62 s.", "Our DFT code, HSE06 single point (8 atoms, 75 k-points): 71 s on 16 vCPUs (AMD EPYC).", "Our DFT code, HSE06 single point with band energies (8 atoms, 75 k-points, bands at 3 k-points): 2.0 min on 16 vCPUs (AMD EPYC).", "Our DFT code, r²SCAN single point with band energies (8 atoms, 75 k-points, bands at 4 k-points): 12 s on 4 vCPUs (AMD EPYC).", "Our DFT code, r²SCAN DFPT permittivity and Born charges with their ground state (8 atoms, 4×4×4 k-mesh): 3.4 min on 16 vCPUs (AMD EPYC).", "Our DFT code, r²SCAN DFPT Γ-point phonons with their ground state (8 atoms, 4×4×4 k-mesh): 11 min on 16 vCPUs (AMD EPYC).", "pydefect, finite-size charge corrections, 7 runs: 2 to 3 s each on 4 vCPUs, summing to 16 s.", "Its runs, timed or not, include those on the perfect crystal, and any on an element, but not those behind its hull of competing phases."]}}